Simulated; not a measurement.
{"material": "amorphous SiO₂/largely crystalline HfO₂ with an oxide layer of 75% Ge and 25% Nb", "family": "dipole layers between amorphous silica and largely crystalline hafnia", "design": {"dopant": "Nb", "codopant": "Ge", "share": 75}, "added_cations_1e14_per_cm2": {"Ge": 5.44, "Nb": 1.81}, "method": "Learned potentials made this structure. NEP89 quenched the two films, and PET-MAD relaxed them, and then, with every mass set to 25 u, melted the middle of the stack at 5000 K, held it at 3200 K for 4.5 ps, cooled it to 1400 K in 9 ps and then to 100 K, and relaxed it. r²SCAN at 500 eV (PAW, Γ point, dipole correction) then relaxed it for up to 12 steps, towards 0.12 eV/Å. Atoms tagged 0 stayed where the potentials put them, and those tagged 2 moved as one body. The undoped stacks' and crystalline oxides' values were calculated beforehand in the DFT code, with the same PAW files. A threshold shift is the vacuum step of a blank, which is the same stack with a layer of HfO₂, less this stack's.", "check_against_measurements": "This method missed its check: for six elements, differences between mean shifts were 0.32 V off, where 0.25 was allowed and predicting no change gives 0.44. That supports a large change's direction, and not its size. The other quantities are unchecked. No measured shift was compared for Ge. No measured shift was compared for Nb.", "limits": "There is no silicon channel, gate metal or fixed charge, and the layer was put at the interface by hand. The potentials have no explicit long-range electrostatics. PET-MAD's energies favour large dipoles more than r²SCAN's do, so it probably exaggerates differences between layers. The slab's free faces can set its gap. The melt's height is fixed by an assumed volume for each oxide, which the added thickness mostly repeats.", "note": "This is one small glass. Its step scatters from glass to glass by 0.6 to 1.2 V, depending on the layer, so only the mean of many is a prediction. A state's shares are as the DFT code divides it among the atoms, and another division would give other shares.", "zero_of_the_shifts": "The blank only adds HfO₂ to HfO₂, which should shift nothing, yet its vacuum step lies 0.26 ± 0.05 V from that of the stack with no layer, for an unknown cause. So the zero of these shifts is unsure by about that much, and those from the blank were mostly more negative than the measured ones. This layer's mean shift is negative from the blank and positive from the stack with no layer, so the calculation doesn't show which way it moves a threshold.", "threshold_shift_of_all_cells_V": {"mean": -0.084, "standard_error": 0.078, "cells": 128, "mean_from_the_stack_with_no_layer": 0.18}, "r2SCAN": {"vacuum_step_hafnia_less_silica_eV": -1.45, "slab_gap_eV": 3.459, "highest_filled_state_shares": {"O": 0.96, "Si": 0.0, "Hf": 0.04, "Nb": 0.0, "Ge": 0.0}, "lowest_empty_state_shares": {"O": 0.32, "Si": 0.01, "Hf": 0.05, "Nb": 0.61, "Ge": 0.0}, "threshold_shift_V": 0.481, "largest_force_left_eV_per_angstrom": 0.071, "dopants": {"Ge": {"effective_coordination_number": 4.11, "oxygen_bond_angstrom": 1.763, "share_of_its_oxygens_on_Si": 0.43, "share_of_its_oxygens_on_Hf": 0.33}, "Nb": {"effective_coordination_number": 4.97, "oxygen_bond_angstrom": 1.917, "share_of_its_oxygens_on_Si": 0.3, "share_of_its_oxygens_on_Hf": 0.5}}, "Si_O_Si_bridges": 41, "oxygens_on_one_Si": 14, "O_O_bonds": 0}, "structure_from_the_learned_potentials": {"cell_angstrom": [10.5, 10.5, 30.0], "elements": "O O O Si O O Si O O Si Si Si O O Si Si O Si O Si O Si Si Si O O Si O Si O O O Si Si O O Si O O Si O O Si O O O O O O O O O O Si O Si Si O O Si O O O O O O O O Si O O O O Hf Hf O O O O O O O O Hf Hf O O Hf O O O Hf O O O O Hf Hf O O O O Hf O Hf O O O Hf O Hf Hf O O O O O Hf Hf Hf O O O Hf Hf O O Hf O Hf O O O Hf O Hf O O O O Hf O Hf O O Nb O O O O Ge O O O O O O O Ge O Ge O Nb O Ge O Ge O Ge", "tags": "0110111100111100010000100000110111010111101111010000110011100111100010102121122122212112121111111122221112222122121112211221221112222211211222111111111111111111111111111", "positions_angstrom": [[9.99, 1.163, 5.659], [7.073, 1.111, 11.157], [7.046, 3.171, 15.186], [6.334, 0.602, 7.449], [0.074, 8.005, 9.547], [6.279, 3.277, 12.443], [7.484, 2.618, 11.637], [9.59, 9.98, 13.32], [8.33, 4.993, 8.152], [7.31, 4.896, 9.416], [0.956, 3.089, 9.1], [4.152, 8.733, 10.031], [7.173, 8.912, 10.865], [0.123, 4.145, 10.029], [10.016, 8.405, 8.04], [2.273, 7.023, 7.269], [2.165, 5.665, 6.371], [7.382, 7.407, 11.423], [5.89, 4.426, 8.735], [10.462, 2.546, 6.448], [2.137, 4.033, 8.44], [7.879, 7.685, 6.226], [4.746, 3.699, 12.505], [8.198, 4.75, 6.535], [9.816, 9.944, 7.539], [5.176, 10.099, 6.897], [4.969, 8.501, 7.119], [7.59, 0.715, 6.431], [5.838, 9.749, 15.361], [7.282, 6.292, 10.226], [8.616, 7.689, 7.663], [4.396, 3.873, 14.058], [0.673, 4.853, 11.402], [8.564, 9.915, 14.592], [2.608, 6.528, 8.794], [7.783, 3.642, 10.397], [9.007, 10.452, 6.214], [8.683, 2.437, 12.736], [1.354, 6.32, 11.08], [6.531, 10.313, 10.359], [1.921, 0.968, 12.333], [3.49, 7.952, 6.675], [4.734, 6.623, 12.317], [9.428, 3.85, 15.453], [3.902, 2.551, 11.739], [0.409, 1.854, 14.173], [8.546, 9.016, 5.462], [9.981, 4.989, 12.485], [6.987, 0.029, 8.814], [0.841, 7.789, 7.318], [8.214, 6.169, 5.692], [1.482, 3.083, 6.088], [4.284, 7.63, 11.176], [6.221, 2.231, 16.234], [6.249, 7.796, 6.381], [5.566, 3.624, 7.336], [1.606, 7.399, 9.872], [6.29, 6.982, 12.548], [1.747, 2.049, 10.054], [2.477, 4.132, 6.856], [10.492, 2.224, 8.031], [7.044, 9.538, 14.259], [4.894, 10.131, 10.444], [2.511, 8.791, 9.954], [4.532, 5.124, 11.768], [5.664, 2.043, 7.649], [4.088, 3.887, 6.708], [4.992, 8.235, 8.708], [2.31, 2.328, 11.557], [6.736, 4.058, 6.288], [1.698, 3.766, 12.041], [9.41, 3.754, 6.105], [3.581, 0.434, 22.524], [8.998, 0.232, 20.45], [2.169, 5.69, 23.009], [2.371, 2.356, 20.749], [4.933, 8.99, 20.011], [8.79, 2.192, 24.488], [8.792, 9.188, 24.49], [2.511, 5.657, 20.894], [1.054, 0.441, 22.724], [6.305, 3.942, 22.724], [0.732, 9.192, 24.536], [6.305, 5.814, 19.071], [10.086, 0.44, 24.116], [2.702, 4.127, 18.639], [3.297, 5.278, 16.03], [2.17, 9.19, 23.009], [4.926, 2.198, 20.706], [8.791, 5.692, 24.491], [0.718, 1.737, 17.084], [2.66, 6.011, 17.671], [2.05, 9.02, 13.481], [4.81, 2.941, 16.592], [10.081, 6.426, 19.509], [7.414, 7.523, 18.82], [3.683, 7.34, 20.402], [9.918, 0.315, 17.102], [8.833, 7.435, 22.531], [3.54, 9.188, 24.482], [8.834, 0.436, 22.533], [0.731, 2.191, 24.537], [1.281, 9.394, 19.406], [7.586, 9.258, 20.815], [0.395, 7.95, 16.042], [6.306, 0.443, 22.723], [3.58, 3.938, 22.526], [1.052, 3.94, 22.721], [4.833, 7.44, 24.111], [10.183, 9.051, 20.609], [7.421, 9.192, 23.016], [2.168, 2.192, 23.008], [4.459, 9.341, 14.684], [5.979, 2.191, 24.537], [7.571, 5.812, 20.751], [0.576, 6.078, 17.118], [8.227, 10.456, 18.528], [4.833, 0.44, 24.109], [10.086, 3.94, 24.115], [1.398, 2.414, 18.823], [0.072, 0.805, 19.353], [1.055, 7.44, 22.723], [6.306, 7.442, 22.726], [3.784, 4.064, 20.457], [4.833, 3.94, 24.11], [5.98, 5.69, 24.538], [2.429, 7.755, 16.026], [6.514, 9.306, 18.678], [5.034, 5.782, 20.694], [7.42, 2.192, 23.016], [3.538, 2.189, 24.479], [3.54, 5.692, 24.48], [0.733, 5.689, 24.535], [10.085, 7.44, 24.115], [2.6, 0.426, 18.942], [8.731, 7.434, 20.452], [3.582, 7.436, 22.524], [7.746, 1.956, 20.669], [2.583, 9.222, 20.97], [8.83, 3.939, 22.533], [7.42, 5.691, 23.018], [5.98, 9.193, 24.537], [3.941, 0.365, 20.397], [0.809, 10.046, 15.52], [10.417, 3.718, 18.878], [0.89, 0.064, 13.664], [2.244, 7.667, 18.938], [5.637, 3.915, 19.092], [5.853, 0.835, 15.596], [3.882, 6.795, 13.685], [9.332, 6.298, 13.435], [8.025, 5.933, 14.538], [6.131, 5.333, 16.32], [9.052, 9.02, 15.848], [7.133, 2.222, 17.596], [4.483, 6.569, 18.449], [8.721, 0.944, 15.331], [5.484, 0.625, 18.916], [4.728, 4.436, 15.662], [8.29, 5.15, 17.581], [9.949, 5.246, 18.252], [0.162, 9.057, 17.788], [6.407, 2.216, 19.381], [8.792, 7.398, 12.196], [9.291, 2.482, 14.384], [6.064, 9.052, 16.793], [7.825, 4.726, 15.811], [0.069, 7.07, 14.349], [3.198, 8.175, 14.487]]}, "structure_after_r2SCAN": {"cell_angstrom": [10.5, 10.5, 30.0], "elements": "O O O Si O O Si O O Si Si Si O O Si Si O Si O Si O Si Si Si O O Si O Si O O O Si Si O O Si O O Si O O Si O O O O O O O O O O Si O Si Si O O Si O O O O O O O O Si O O O O Hf Hf O O O O O O O O Hf Hf O O Hf O O O Hf O O O O Hf Hf O O O O Hf O Hf O O O Hf O Hf Hf O O O O O Hf Hf Hf O O O Hf Hf O O Hf O Hf O O O Hf O Hf O O O O Hf O Hf O O Nb O O O O Ge O O O O O O O Ge O Ge O Nb O Ge O Ge O Ge", "tags": "0110111100111100010000100000110111010111101111010000110011100111100010102121122122212112121111111122221112222122121112211221221112222211211222111111111111111111111111111", "positions_angstrom": [[9.99, 1.163, 5.659], [7.076, 1.112, 11.152], [7.043, 3.171, 15.137], [6.334, 0.602, 7.449], [0.079, 8.007, 9.547], [6.306, 3.251, 12.471], [7.497, 2.613, 11.626], [9.633, 9.99, 13.292], [8.33, 4.993, 8.152], [7.31, 4.896, 9.416], [0.964, 3.079, 9.094], [4.165, 8.72, 10.038], [7.226, 8.92, 10.85], [0.136, 4.124, 10.037], [10.016, 8.405, 8.04], [2.273, 7.023, 7.269], [2.165, 5.665, 6.371], [7.425, 7.41, 11.391], [5.89, 4.426, 8.735], [10.462, 2.546, 6.448], [2.137, 4.033, 8.44], [7.879, 7.685, 6.226], [4.772, 3.674, 12.465], [8.198, 4.75, 6.535], [9.816, 9.944, 7.539], [5.176, 10.099, 6.897], [4.969, 8.501, 7.119], [7.59, 0.715, 6.431], [5.874, 9.754, 15.337], [7.281, 6.301, 10.2], [8.616, 7.689, 7.663], [4.325, 3.8, 14.003], [0.717, 4.829, 11.397], [8.601, 9.937, 14.553], [2.608, 6.528, 8.794], [7.782, 3.653, 10.4], [9.007, 10.452, 6.214], [8.723, 2.433, 12.688], [1.368, 6.307, 11.073], [6.546, 10.309, 10.36], [2.029, 0.959, 12.321], [3.49, 7.952, 6.675], [4.798, 6.617, 12.303], [9.428, 3.855, 15.397], [3.964, 2.556, 11.62], [0.444, 1.852, 14.106], [8.546, 9.016, 5.462], [10.056, 4.955, 12.515], [6.987, 0.029, 8.814], [0.841, 7.789, 7.318], [8.214, 6.169, 5.692], [1.482, 3.083, 6.088], [4.309, 7.608, 11.167], [6.223, 2.248, 16.196], [6.249, 7.796, 6.381], [5.566, 3.624, 7.336], [1.61, 7.394, 9.871], [6.344, 7.003, 12.533], [1.762, 2.026, 10.026], [2.477, 4.132, 6.856], [10.492, 2.224, 8.031], [7.08, 9.549, 14.235], [4.915, 10.109, 10.468], [2.526, 8.777, 9.964], [4.616, 5.119, 11.758], [5.664, 2.043, 7.649], [4.088, 3.887, 6.708], [4.992, 8.235, 8.708], [2.37, 2.309, 11.508], [6.736, 4.058, 6.288], [1.759, 3.742, 12.011], [9.41, 3.754, 6.105], [3.645, 0.511, 22.471], [9.055, 0.299, 20.402], [2.232, 5.768, 22.956], [2.425, 2.413, 20.692], [4.982, 9.05, 19.974], [8.853, 2.269, 24.436], [8.855, 9.265, 24.437], [2.555, 5.728, 20.832], [1.117, 0.518, 22.671], [6.368, 4.019, 22.671], [0.795, 9.269, 24.483], [6.351, 5.874, 19.071], [10.149, 0.517, 24.063], [2.738, 4.175, 18.598], [3.315, 5.288, 15.996], [2.233, 9.268, 22.957], [4.978, 2.263, 20.662], [8.854, 5.769, 24.438], [0.761, 1.76, 17.032], [2.697, 6.051, 17.627], [2.085, 8.994, 13.448], [4.806, 2.95, 16.55], [10.082, 6.44, 19.431], [7.454, 7.576, 18.789], [3.722, 7.408, 20.347], [9.944, 0.355, 17.042], [8.896, 7.512, 22.479], [3.603, 9.265, 24.429], [8.897, 0.513, 22.48], [0.794, 2.269, 24.484], [1.328, 9.459, 19.341], [7.641, 9.33, 20.763], [0.438, 7.986, 15.998], [6.369, 0.52, 22.671], [3.643, 4.015, 22.473], [1.115, 4.018, 22.668], [4.896, 7.518, 24.058], [10.229, 9.104, 20.538], [7.485, 9.269, 22.964], [2.231, 2.269, 22.956], [4.493, 9.347, 14.66], [6.042, 2.268, 24.484], [7.621, 5.881, 20.725], [0.607, 6.112, 17.064], [8.286, 10.514, 18.484], [4.896, 0.517, 24.057], [10.149, 4.017, 24.062], [1.449, 2.46, 18.751], [0.14, 0.873, 19.336], [1.118, 7.517, 22.67], [6.37, 7.519, 22.673], [3.824, 4.13, 20.405], [4.896, 4.017, 24.057], [6.043, 5.767, 24.485], [2.469, 7.78, 15.984], [6.566, 9.368, 18.651], [5.077, 5.854, 20.674], [7.483, 2.269, 22.963], [3.601, 2.266, 24.427], [3.603, 5.769, 24.428], [0.796, 5.767, 24.483], [10.148, 7.517, 24.062], [2.659, 0.492, 18.876], [8.792, 7.497, 20.397], [3.645, 7.513, 22.472], [7.802, 2.017, 20.622], [2.626, 9.297, 20.909], [8.894, 4.016, 22.48], [7.484, 5.768, 22.965], [6.043, 9.27, 24.484], [3.984, 0.43, 20.337], [0.851, 10.075, 15.466], [10.438, 3.742, 18.782], [0.942, 0.066, 13.617], [2.288, 7.734, 18.876], [5.679, 3.982, 19.052], [5.868, 0.838, 15.583], [3.954, 6.783, 13.678], [9.378, 6.294, 13.396], [8.055, 5.933, 14.469], [6.12, 5.349, 16.177], [9.095, 9.055, 15.815], [7.146, 2.26, 17.553], [4.51, 6.592, 18.431], [8.747, 0.97, 15.281], [5.532, 0.68, 18.89], [4.716, 4.423, 15.578], [8.294, 5.185, 17.496], [9.956, 5.27, 18.163], [0.204, 9.113, 17.734], [6.45, 2.282, 19.345], [8.854, 7.368, 12.128], [9.339, 2.492, 14.328], [6.111, 9.067, 16.773], [7.817, 4.732, 15.735], [0.085, 7.103, 14.316], [3.25, 8.169, 14.447]]}, "run_times": ["melt and quench of 2 cells with the learned potential PET-MAD, 64 runs (169 atoms): 3,325 to 6,371 s each on 4 vCPUs (AMD EPYC, Intel Xeon).", "r²SCAN relaxation, 128 runs (169 atoms): 109 to 1,990 s each on 16 vCPUs (AMD EPYC, Intel Xeon).", "HSE06 single point, 4 runs (169 atoms): 419 to 728 s each on 16 vCPUs (AMD EPYC, Intel Xeon)."]}